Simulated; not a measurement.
{"formula": "Ta4AlC3", "space_group": "P6_3/mmc", "property": "a first look at the phonon spectrum and its stability", "method": {"name": "harmonic phonons in a learned potential, starting from the crystal as relaxed in r²SCAN", "program": "the learned potential PET-MAD", "settings": {"potential": "PET-MAD"}, "run_in": "PET-MAD", "by_quantity": ["standard entropy: PET-MAD, harmonic, on a structure that the potential relaxed and DFT didn't, at 298 K", "heat capacity: PET-MAD, harmonic, at constant volume, on a structure that the potential relaxed and DFT didn't, at 298 K", "highest phonon at Γ without LO–TO splitting: PET-MAD, harmonic, on a structure that the potential relaxed and DFT didn't"], "in_general": "The potential, and not DFT, relaxes the crystal. Force constants come from moving each atom in a supercell. A potential has no electric fields or spins, so the LO–TO splitting is missing. In PET-MAD, 14 of 217 non-magnetic crystals known at room temperature have imaginary modes, and nine in ten of the stable ones' entropies lie within 8% of measured ones (CRC Handbook; Robie and Hemingway, 1995). The potential gives the forces, and no DFT is run. Our own scripts relax the crystal, and find the force constants and frequencies at the calculated wavevectors. phonopy interpolates, and the scripts sum over its modes.", "caveats": ["Two forms have this group. This is α, of the Ti₄AlN₃ type, and β is calculated apart."]}, "notes": ["Dispersion: every mode's frequency in cm⁻¹ along three lines from Γ, in the reciprocal axes of the conventional cell, up to the wave that doubles the primitive cell. A point with * is interpolated."], "structure": {"cell": {"a": 3.125, "c": 24.168}, "sites": [["Ta", "4e", 0, 0, 0.1574], ["Ta", "4f", "1/3", "2/3", 0.0553], ["Al", "2c", "1/3", "2/3", 0.25], ["C", "2a", 0, 0, 0], ["C", "4f", "1/3", "2/3", 0.6079]], "relaxed_in": "r²SCAN", "starting_structure": "a measured one from the Crystallography Open Database"}, "values": {"has_no_imaginary_phonon_by_a_learned_potential": true, "lowest_optical_phonon_at_Γ_(negative_if_imaginary)_by_a_learned_potential_in_cm⁻¹": 40, "highest_phonon_at_Γ_without_the_LO_shift_by_a_learned_potential_in_cm⁻¹": 643, "lowest_phonon_among_the_waves_that_double_the_cell_(negative_if_imaginary)_by_a_learned_potential_in_cm⁻¹": 24, "most_imaginary_phonon_(negative_or_0_if_there_is_none)_by_a_learned_potential_in_cm⁻¹": 0, "top_of_the_phonon_spectrum_by_a_learned_potential_in_cm⁻¹": 664, "mean_phonon_frequency_by_a_learned_potential_in_cm⁻¹": 312, "ratio_of_the_lowest_phonon_gap's_upper_edge_to_its_lower_(1_if_there_is_no_gap)_by_a_learned_potential": 1.35, "zero-point_energy_by_a_learned_potential_in_meV_per_atom": 58.0, "vibrational_entropy_at_298_K_by_a_learned_potential_in_J/(K·mol_of_atoms)": 25.2, "harmonic_heat_capacity_at_298_K_by_a_learned_potential_in_J/(K·mol_of_atoms)": 19.8}, "notes_on_the_results": {"notes": ["Harmonic phonons in the learned potential PET-MAD, which learned r²SCAN, from moving each atom in a supercell at least 10 Å across. The potential itself relaxed the crystal, to 12.67 Å³ per atom, and every value here is for that structure, which DFT didn't relax.", "Stability: no mode is imaginary at the wavevectors that were calculated, and the interpolation finds none between them, though it can miss a weak instability to a uniform strain.", "At Γ the optical modes are at 40 (×2), 50, 58 (×2), 75 (×2), 82, 109, 110 (×2), 112 (×2), 116 (×2), 118 (×2), 143, 155, 168 (×2), 168 (×2), 176, 178, 304, 305, 529 (×2), 529 (×2), 566, 567, 599 (×2), 602 (×2), 609, 610, 610 (×2), 613 (×2), 642 and 643 cm⁻¹. The whole spectrum's top is 664 cm⁻¹.", "On the zone's boundary, where a wave doubles the cell, the lowest mode at each point is 24 cm⁻¹ at A, 84 cm⁻¹ at M and 86 cm⁻¹ at L. The softest has 93% of its kinetic energy on Ta, and moves the atoms mostly perpendicular to c.", "Branches, with each element's share of their kinetic energy: 28 from 0 to 226 cm⁻¹ (84% Ta, 15% Al); 2 from 304 to 326 cm⁻¹ (97% Al); 18 from 527 to 664 cm⁻¹ (98% C). The widest gap between them spans 201 cm⁻¹. The lowest gap runs from 226 to 304 cm⁻¹, and the frequency of its upper edge is 1.35 times that of its lower edge.", "The mean frequency is 312 cm⁻¹. By element it is 126 for Ta, 231 for Al and 587 for C. At 298 K the root-mean-square displacement along one axis, averaged over all directions, is 0.060 Å for Ta, 0.089 Å for Al and 0.064 Å for C.", "The zero-point energy is 58.0 meV per atom, and the vibrational free energy, with it, is 19 meV per atom at 298 K, −86 at 600 K and −280 at 1000 K. At 298 K the entropy is 25.2 and the heat capacity at constant volume 19.8 J/(K·mol of atoms), which is 79% of 3R. These leave out anharmonicity, thermal expansion and any part of the electrons or spins.", "Along (ζ, 0, 0), ζ = 0: 0 (×3), 40 (×2), 50, 58 (×2), 75 (×2), 82, 109, 110 (×2), 112 (×2), 116 (×2), 118 (×2), 143, 155, 168 (×2), 168 (×2), 176, 178, 304, 305, 529 (×2), 529 (×2), 566, 567, 599 (×2), 602 (×2), 609, 610, 610 (×2), 613 (×2), 642, 643; ζ = 1/4*: 71, 80, 82, 85, 88, 88, 94, 96, 102, 102, 111, 115, 117, 117, 118, 121, 123, 125, 132, 141, 143, 156, 158, 162, 179, 179, 209, 209, 316 (×2), 528, 528, 544, 544, 554, 555, 598, 599, 601, 602, 606, 607, 619, 620, 624, 626, 640, 641; ζ = 1/2: 84, 91, 96, 97, 97, 100, 100, 106, 113, 113, 120, 121, 122, 123, 124, 125, 126, 127, 149, 150, 155, 158 (×2), 161, 181 (×2), 225, 225, 324 (×2), 540, 540, 542, 542, 591, 593, 599, 600, 607, 607, 610, 611, 616, 616, 640, 641, 663, 664.", "Along (ζ, ζ, 0), ζ = 0: as above; ζ = 1/3: 102 (×2), 103 (×2), 104, 107, 109, 114, 114 (×2), 116 (×2), 123, 126, 137 (×2), 140, 141, 141 (×2), 155 (×2), 158 (×2), 210 (×2), 225, 225, 326 (×2), 534, 534, 566 (×2), 567 (×2), 603 (×2), 604 (×2), 621 (×2), 623 (×2), 630, 631, 636, 636; ζ = 1/2: 84, 91, 96, 97, 97, 100, 100, 106, 113, 113, 120, 121, 122, 123, 124, 125, 126, 127, 149, 150, 155, 158 (×2), 161, 181 (×2), 225, 225, 324 (×2), 540, 540, 542, 542, 591, 593, 599, 600, 607, 607, 610, 611, 616, 616, 640, 641, 663, 664.", "Along (0, 0, ζ), ζ = 0: as above; ζ = 1/4*: 12 (×2), 16, 35 (×2), 44, 62 (×2), 74 (×2), 87, 106, 111 (×2), 112 (×2), 117 (×2), 117 (×2), 145, 154, 168 (×4), 176, 177, 304, 305, 529 (×2), 529 (×2), 566, 567, 600 (×2), 601 (×2), 609, 610, 611 (×2), 612 (×2), 642, 643; ζ = 1/2: 24 (×4), 31 (×2), 69 (×4), 97 (×2), 111 (×4), 117 (×4), 150 (×2), 168 (×4), 177 (×2), 304 (×2), 529 (×4), 567 (×2), 601 (×4), 610 (×2), 612 (×4), 643 (×2)."]}, "run_times": {"this_calculation": ["The learned potential PET-MAD, relaxation, and finite-displacement phonons in a supercell (384 atoms, 96 displacements): 95 s on 4 vCPUs (Intel Xeon).", "phonopy, phonon spectrum and thermal properties from given force constants (16 atoms): 2 s on 4 vCPUs (AMD EPYC).", "phonopy, phonon dispersion from given force constants (16 atoms): 2 s on 4 vCPUs (AMD EPYC).", "Together these used 6.6 vCPU-minutes."]}}